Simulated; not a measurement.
{"formula": "La3Pd5Si", "space_group": "Imma", "property": "surface energy and work function", "of": {"face": "(1 0 1)", "termination": "half a plane of Pd, with La at 0.71 Å beneath it as cut"}, "method": {"name": "r²SCAN on a slab", "program": "dft", "known_error": "In our r²SCAN tests, work functions were 0.2 eV too low on average and up to 0.7 (37 faces of 16 crystals), and five elements' mean surface energies within 21% of measurement; compounds' are untested."}, "notes": ["The surface stress is rough: in our test on one face of a metal, it went from 0.8 to 1.9 N/m with the mesh and the thickness.", "The cut leaves half of one plane on each side, and a face that ends in a whole plane can have very different values.", "The cut breaks 24.0 La–Pd (2.98 to 3.48 Å), 11.3 La–La (3.75 to 3.85 Å), 5.7 Pd–Pd (2.98 to 3.07 Å) and 1.4 Pd–Si (2.48 Å) bonds per nm², for the two new faces together.", "The slab is bare and stoichiometric. A learned potential (PET-OMat) chose its cut and starting positions, from which r²SCAN relaxed it. A reconstruction may have been missed, and no other thickness was tried."], "structure": {"cell": {"a": 7.476, "b": 13.204, "c": 7.683}, "sites": [["La", "4e", 0, 0.25, 0.6321], ["La", "8h", 0, 0.0489, 0.2693], ["Pd", "4c", 0.25, 0.25, 0.25], ["Pd", "16j", 0.1975, 0.1082, 0.9373], ["Si", "4e", 0, 0.25, 0.0378]], "relaxed_in": "r²SCAN", "starting_structure": "a calculated one from the Materials Project", "slab": {"atoms": 72, "thickness_A": 10.7, "surface_cell": {"a": 8.5, "b": 17.01, "gamma": 78.1}}}, "values": {"surface_energy_J_per_m2": 1.01, "work_function_eV": 2.69, "tensile_surface_stress_averaged_over_directions_N_per_m": 0.9, "outer_atoms_move_out_from_slab_middle_A": {"Pd": -0.33}}, "ground_state": {"method": "r²SCAN", "program": "dft", "energy_above_hull_meV_per_atom": 0, "magnetic_order": "none"}, "notes_on_the_results": {"notes": ["Another cut of this face gives 1.02 J/m², as the mean of its two sides."]}, "run_times": {"this_property": ["The learned potential PET-OMat, first guess at the structure, which DFT may not use (18 atoms): 7 s on 4 vCPUs (Intel Xeon).", "The learned potential PET-OMat, screening and relaxations of candidate slabs, 3 runs (at most 112 atoms): from 75 s (1 face) to 10 min (13 faces) on 16 vCPUs (AMD EPYC), summing to 13 min.", "r²SCAN relaxation in a fixed cell, 7 runs (cell with vacuum): from 43 s (36 atoms, 25 k-points, 5 steps) to 3.4 min (72 atoms, 15 k-points, 6 steps) on 16 vCPUs (AMD EPYC), summing to 12 min.", "r²SCAN single point, 12 runs: from 46 s (18 atoms, 637 k-points) to 4.8 min (36 atoms, 320 k-points) on 16 vCPUs, summing to 25 min.", "Together these used 13 vCPU-hours.", "These runs were for 7 cuts of its faces together."]}}